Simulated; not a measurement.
{"formula": "Ba2SnBiP", "space_group": "P2_1/m", "property": "electric field gradients and quadrupole couplings", "method": {"name": "r²SCAN+rVV10", "program": "dft", "known_error": "In our tests on 74 crystals, 83 quadrupole couplings of various elements lay typically 10% from the measured ones, and within 25% four times in five, though small ones can be far off."}, "notes": ["The gradients are for atoms at rest. Vzz is the tensor's principal value of largest size. A coupling is the size of eQVzz/h, for the isotope's tabulated quadrupole moment Q (Stone, IAEA, INDC(NDS)-0833, 2021, and for Bi arXiv:2503.19488). A site's number counts its element's sites in the structure's order. The gradients are calculated with harder PAW data than usual, which can change the gradients at elements other than Bi by about a tenth.", "Spin–orbit coupling is left out, which can move the gradients at and beside Sn and Bi. In our tests it moved some heavy elements' by next to nothing, and Bi's in Bi₂Se₃ by over half."], "caution": "Some of these results are doubtful; see the notes after them.", "values": {"sites": {"Ba1": {"Vzz_1e21_V_per_m2": -7.45, "asymmetry": 0.05, "isotope": "137Ba", "quadrupole_coupling_size_MHz": 42.5, "highest_NQR_line_MHz": 21.3}, "Ba2": {"Vzz_1e21_V_per_m2": 10.9, "asymmetry": 0.3, "isotope": "137Ba", "quadrupole_coupling_size_MHz": 62.4, "highest_NQR_line_MHz": 31.7}, "Sn": {"Vzz_1e21_V_per_m2": -14.4, "asymmetry": 0.56}, "Bi": {"Vzz_1e21_V_per_m2": -60.8, "asymmetry": 0.48, "Vzz_axis": "at 86° to its shortest bond (to Sn)", "isotope": "209Bi", "quadrupole_coupling_size_MHz": 620, "highest_NQR_line_MHz": 101}, "P": {"Vzz_1e21_V_per_m2": 6.49, "asymmetry": 0.01}}}, "structure": {"cell": {"a": 7.949, "b": 4.649, "c": 10.877, "beta": 108.56}, "sites": [["Ba", "2e", 0.2196, 0.25, 0.4769], ["Ba", "2e", 0.2292, 0.25, 0.886], ["Sn", "2e", 0.5053, 0.25, 0.3031], ["Bi", "2e", 0.7039, 0.25, 0.8427], ["P", "2e", 0.8277, 0.25, 0.3184]], "relaxed_in": "r²SCAN+rVV10", "starting_structure": "a calculated one from the Alexandria database"}, "ground_state": {"method": "r²SCAN+rVV10", "program": "dft", "energy_above_hull_meV_per_atom": 34, "magnetic_order": "none"}, "notes_on_the_results": {"notes": ["By Löwdin's projections, Bi's p orbital along the axis of Vzz holds 1.45 electrons, and the two across it 1.09 each on average. These counts move charge from anions to cations, so they compare only between sites with like neighbours, and to about 0.03 electron. In our tests such counts followed large changes of a gradient, but not always those of about 10%.", "At Ba1, Ba2, Sn and P, a coarser mesh of k-points may change the gradient by up to a quarter, or by 0.04 × 10²¹ V/m² where it is small.", "The remaining notes are on the crystal's structure and ground state.", "The ground state's bands, in r²SCAN+rVV10, touch or overlap only slightly, and that functional can close a real gap."]}, "run_times": {"this_property": ["r²SCAN+rVV10 single point with electric field gradients, 2 runs (10 atoms, 800 eV cutoff): 76 s (490 k-points) and 2.6 min (1,056 k-points) on 16 vCPUs (AMD EPYC).", "r²SCAN+rVV10 single point (10 atoms, 240 k-points): 25 s on 16 vCPUs (AMD EPYC).", "Together these used 69 vCPU-minutes."]}}